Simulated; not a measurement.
{"formula": "Y6RhBr10", "space_group": "P-1", "property": "refractive index and optical absorption", "method": {"name": "r²SCAN+rVV10 by independent particles, moved to HSE06's gap, without excitons, local fields, phonons or spin–orbit coupling", "program": "dft", "known_error": "We have no test on magnets, and in our tests on 54 other crystals with direct gaps over 1.2 eV, it missed the refractive index measured below the gap by 3% on average."}, "notes": ["The onsets share the error of HSE06's gap. We have no test on such magnets, and in our tests on 44 magnetic insulators of 3d metals HSE06 missed the measured gap by 0.7 eV on average.", "Coordinates of k are in the reciprocal axes of the conventional cell.", "The remaining notes are on the crystal's structure and ground state.", "r²SCAN+rVV10 can choose the wrong magnetic order, or give one to a crystal that really has none."], "caution": "Some of these results are doubtful; see the notes after them.", "values": {"refractive_index_at_long_wavelengths": 2.71, "electronic_permittivity": 7.33, "refractive_index_at_589_nm": 2.06, "refractive_index_at_589_nm_by_polarisation": {"at 19° from a": 1.8, "at 37° from c": 2.07, "at 52° from b": 2.29}, "birefringence_at_long_wavelengths": 0.263, "birefringence_at_589_nm": 0.492, "abbe_number": null, "onset_of_direct_absorption_at_1_per_μm_eV": 0.58, "onset_above_band_gap_eV": 0.1, "onset_of_direct_absorption_at_10_per_μm_eV": 1.52, "direct_absorption_at_589_nm_per_μm": 13, "efficiency_of_an_ideal_solar_cell_0.5_μm_thick_by_direct_absorption_percent": 11.5}, "structure": {"cell": {"a": 7.239, "b": 8.975, "c": 9.097, "alpha": 108.78, "beta": 97.24, "gamma": 106.03}, "sites": [["Y", "2i", 0.0268, 0.7017, 0.9082], ["Y", "2i", 0.125, 0.0444, 0.7456], ["Y", "2i", 0.3741, 0.1426, 0.1839], ["Rh", "1a", 0, 0, 0], ["Br", "2i", 0.0896, 0.373, 0.8211], ["Br", "2i", 0.2011, 0.7302, 0.64], ["Br", "2i", 0.2666, 0.0885, 0.4654], ["Br", "2i", 0.3657, 0.4681, 0.278], ["Br", "2i", 0.4485, 0.8163, 0.088]], "relaxed_in": "r²SCAN+rVV10", "starting_structure": "a guess, made by putting other elements into another crystal's structure, and relaxing or resizing it with learned potentials"}, "ground_state": {"method": "r²SCAN+rVV10", "program": "dft", "energy_above_hull_meV_per_atom": 0, "magnetic_order": "ferromagnetic", "kind_of_order_is_decided_in_this_method": false}, "notes_on_the_results": {"notes": ["Every transition is moved up by 0.37 eV, which makes the least direct gap 0.58 eV, as in HSE06. The band gap in HSE06 is 0.49 eV, and without phonons nothing is absorbed between the two.", "The transition across r²SCAN+rVV10's least direct gap, at a point near k = (0.25, −0.08, 0), is weak: its Kane energy 2|p|²/m is 0.02 eV, as a mean over polarisations. No transition at that point up to 3.0 eV higher has a mean Kane energy of 1 eV.", "The polarisations' onsets lie close together: their spread, from where one reaches 1 per μm to where all do, is 0.03 eV.", "Up to 8 eV, the mean ε₂, smoothed by 0.1 eV, has 5 peaks, of which the lowest in energy and the most prominent are 3.3 at 0.8 eV, 5.0 at 1.7 eV, 4.5 at 3.8 eV and 5.0 at 5.9 eV.", "Light of 589 nm lies above the direct gap, so the index there is the real part of a complex one, which we haven't tested and which can change fast with the wavelength. The mean index doesn't rise from 656 nm to 486, where it is 2.29 and 2.19, so it has no Abbe number.", "Sunlight (AM1.5G) offers 66.8 mA/cm² above the band gap of 0.49 eV, of which a film 500 nm thick on a mirror, with no reflection at its front, absorbs 55.7 by direct transitions. With only the radiative loss of a perfect absorber with that gap, a film's efficiency would be 11.5%. That is as uncertain as the absorption near the edge.", "The shift exceeds the gap that it corrects, so the strength of the absorption near the edge is uncertain. Where that absorption is strong, the index is uncertain too, even at long wavelengths. In a magnet one shift for all transitions is crude, and those within an ion's own shell, which colour many such crystals, are missing.", "The remaining notes are on the crystal's structure and ground state.", "The magnetic order is undecided, since a rougher run with opposed spins, which are slight within the atomic spheres, ended near or below parallel spins and wasn't followed up.", "In r²SCAN+rVV10, a gap as narrow as this crystal's is often half the real one, or less."]}, "run_times": {"this_property": ["HSE06 single point with band energies, 2 runs (17 atoms, 18 k-points, spin-polarised): 72 s (bands at 11 k-points) and 89 s (bands at 14 k-points) on 32 vCPUs (Intel Xeon).", "PBEsol+U single point (17 atoms, 8 k-points, spin-polarised): 28 s on 4 vCPUs (Intel Xeon).", "HSE06 single point (17 atoms, 18 k-points, spin-polarised): 50 s on 32 vCPUs (Intel Xeon).", "r²SCAN+rVV10 single point with independent-particle optics (17 atoms, 80 k-points, 203 bands, k·p interpolation between the k-points, spin-polarised): 3.0 min on 16 vCPUs (Intel Xeon).", "r²SCAN+rVV10 single point with independent-particle optics (17 atoms, 80 k-points, 1 k-point for the optics, 58 empty bands, spin-polarised): 2.0 min on 16 vCPUs (Intel Xeon).", "Together these used 3.2 vCPU-hours."]}}